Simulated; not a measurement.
{"formula": "YInTeO6", "space_group": "P312", "property": "dielectric response", "method": {"name": "r²SCAN perturbation theory, at 0 K", "program": "dft", "known_error": "In our tests against measurements, in r²SCAN, electronic permittivities of main-group and closed-shell compounds were typically 4% too high (65 crystals), and static ones under 20 were 4% off (85, mostly measured at room temperature)."}, "notes": ["The indices and the reflectance, at normal incidence, hold well below the gap and above the vibrations, and the polarisability is by Clausius and Mossotti's relation. A single permittivity is a mean over directions, and the single index and the reflectance follow from the mean electronic permittivity. The principal indices are listed lowest first, and the birefringence is their spread.", "Tensors have x along a and y in the plane of a and b, and a Born tensor is that of the atom at its site's listed position, with a row for each direction of the field.", "The listed frequencies are harmonic, at Γ and transverse, with each degenerate set given once. Stability away from Γ wasn't calculated.", "The static permittivity is for a cell that keeps its shape, so it leaves out any part from a piezoelectric strain.", "The values leave out spin–orbit coupling.", "The remaining notes are on the crystal's structure and ground state.", "The gap in r²SCAN is typically 20 to 30% too narrow, by our tests."], "values": {"static_permittivity": 11.9, "electronic_permittivity": 3.69, "ionic_permittivity": 8.21, "refractive_index": 1.92, "principal_refractive_indices": [1.855, 1.954, 1.954], "birefringence": 0.099, "reflectance_below_the_gap": 0.1, "electronic_polarisability_Å3_per_formula_unit": 13.4, "static_permittivity_tensor": [[11.9, 0, 0], [0, 11.9, 0], [0, 0, 11.9]], "electronic_permittivity_tensor": [[3.82, 0, 0], [0, 3.82, 0], [0, 0, 3.44]], "born_charges_e": [{"site": "Y", "mean": 4.21, "tensor": [[4.02, 0, 0], [0, 4.02, 0], [0, 0, 4.59]]}, {"site": "In", "mean": 3.19, "tensor": [[3.63, 0, 0], [0, 3.63, 0], [0, 0, 2.31]]}, {"site": "Te", "mean": 5.06, "tensor": [[5.39, 0, 0], [0, 5.39, 0], [0, 0, 4.4]]}, {"site": "O", "mean": -2.08, "tensor": [[-2.11, -0.23, 0.68], [-0.24, -2.23, 0.22], [0.79, 0.21, -1.88]]}], "infrared_active_frequencies_cm-1": [101, 165, 178, 216, 285, 292, 332, 434, 450, 498, 565, 592, 639], "permittivity_that_each_adds": [0.29, 1.53, 1.55, 0.65, 0.78, 0.1, 0.66, 0.44, 0.58, 1.04, 0.05, 0.31, 0.23], "other_optical_frequencies_cm-1": [378, 570, 708], "highest_polar_longitudinal_frequency_cm-1": 724}, "structure": {"cell": {"a": 5.337, "c": 4.815}, "sites": [["Y", "1a", 0, 0, 0], ["In", "1d", "1/3", "2/3", 0.5], ["Te", "1f", "2/3", "1/3", 0.5], ["O", "6l", 0.3691, 0.0316, 0.7257]], "relaxed_in": "r²SCAN", "starting_structure": "a calculated one from the Alexandria database"}, "ground_state": {"method": "r²SCAN", "program": "dft", "energy_above_hull_meV_per_atom": 41, "magnetic_order": "none"}, "notes_on_the_results": {"notes": ["Of the 8.21 that the ions add to the mean permittivity, 1.55 comes from the vibration at 178 cm⁻¹ (kinetic energy 78% Y and 13% In), 1.53 from that at 165 cm⁻¹ (62% Y, 27% O and 10% In) and 1.04 from that at 498 cm⁻¹ (89% O). The lowest vibration that adds 0.1 or more is at 101 cm⁻¹ (54% In, 30% Te and 16% O), and adds 0.29. The polar vibrations' mean frequency, weighted by what each adds and taken over inverse squares, is 217 cm⁻¹.", "The lowest optical vibration's kinetic energy is 54% In, 30% Te and 16% O, and the highest one's 100% O."]}, "run_times": {"this_property": ["r²SCAN DFPT Γ-point phonons, permittivity and Born charges with their ground state (9 atoms, 96 k-points, further k-points of its own for the field's response): 24 s on 16 vCPUs (Intel Xeon)."]}}